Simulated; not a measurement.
{"formula": "Zr6GaP2", "space_group": "P-62m", "property": "optical response and colour of a metal", "method": {"name": "r²SCAN", "program": "dft", "known_error": "In our tests on 21 metals, its reflectance near 633 nm missed the measured one by 4 percentage points in the median, but by 19 to 28 in copper, TiN and AuAl₂, and in an earlier test by 38 in VN."}, "notes": ["The spectrum is that of independent particles, without local fields or spin–orbit coupling. The free electrons' damping isn't calculated, but taken as 0.1 eV. The transitions between bands are smeared by 0.1 eV, and their lifetimes, which would smooth peaks and dips, are left out.", "A reflectance is a flat surface's at normal incidence, and the colour is that of its mirror reflection in daylight. They and ε are means over polarisations. The film is free-standing and has that mean ε, and the sunlight is AM1.5G. The sphere is far smaller than the wavelength, and a value for a range is a mean over photon energy. The dip is the lowest clear local minimum from 390 to 750 nm, and its place is only rough.", "The lowest plasmon is taken as the first energy at which ε₁ rises through zero with an ε₂ under 2, or under 5 if that zero is sharp. The strongest peak of energy loss can lie far higher. Over 8 eV ε₁ often grazes zero, so the plasmon can be many eV wide, and another zero could have counted. Its energy hasn't been tested against measurement."], "values": {"unscreened_plasma_energy_of_free_electrons_eV": 2.37, "least_unscreened_plasma_energy_over_polarisations_eV": 1.72, "polarisation_of_plasmon_and_onset": "along c", "lowest_plasmon_eV": 17.68, "interband_onset_eV": null, "reflectance_percent": {"450 nm": 41, "550 nm": 59, "633 nm": 64, "650 nm": 64}, "permittivity_at_633_nm": {"ε1": -6.8, "ε2": 28}, "dip_in_reflectance": {"wavelength_nm": 430, "reflectance_percent": 40}, "interband_ε2": {"0.5 eV": 46, "0.75 eV": 29, "1 eV": 28, "1.25 eV": 35, "1.5 eV": 35, "2 eV": 25, "3 eV": 13, "5 eV": 10}, "plasmonic_quality_−ε1/ε2_at_633_nm": 0.25, "colour_CIELAB": {"L*": 80, "a*": -2, "b*": 17, "C*": 17}, "sunlight_absorbed_by_an_opaque_piece_percent": 44, "daylight_through_a_10_nm_film_percent": 23, "width_of_hyperbolic_range_eV": 0.0, "absorption_of_a_small_sphere_in_water_um2_per_um3": {"400 to 700 nm": 15, "700 to 1350 nm": 3.2}, "mean_interband_ε2_from_800_to_2500_nm": 33}, "structure": {"cell": {"a": 7.26, "c": 3.818}, "sites": [["Zr", "3f", 0.4136, 0, 0], ["Zr", "3g", 0.742, 0, 0.5], ["Ga", "1a", 0, 0, 0], ["P", "2d", "1/3", "2/3", 0.5]], "relaxed_in": "r²SCAN", "starting_structure": "a calculated one from the Alexandria database"}, "ground_state": {"method": "r²SCAN", "program": "dft", "energy_above_hull_meV_per_atom": 48, "magnetic_order": "none"}, "notes_on_the_results": {"notes": ["The free electrons' plasma energy is 2.37 eV (1.7 across c and 3.3 along c). The plasmon is given for light polarised along c, where the crystal conducts best. That polarisation's ε₁ first rises through zero at 0.55 eV, but with an ε₂ of 26 that is too damped to count as a plasmon. The lowest zero that is sharp, or has little loss, is the plasmon at 17.68 eV.", "Up to 8 eV, the mean ε₂ of the transitions between bands has local peaks of 38 at 1.7 eV and 16 at 3.3 eV. For light polarised along c, the ε₂ of the transitions between bands is already over 1 at 0.3 eV, the lowest energy that is looked at, so no onset is given. A clear window, in which it stays under 1 just above the plasmon, is looked for only where the plasmon lies under 5 eV.", "Between 0.5 and 5 eV, a small sphere of it in water absorbs with its most prominent peak at 2.56 eV, where its cross-section for each volume is 25 μm² per μm³ and ε is −2.0 + 9.6i for the polarisation that absorbs most. By 5 eV that cross-section has risen further, to 52. The sphere's plasmon needs ε₁ near −3.5 and a small ε₂.", "From 4.45 eV to 4.89 eV, ε₁ is negative for one polarisation and positive for another, and that is the widest of several such stretches. But to count as hyperbolic it has to be larger in size than ε₂ in both, and no such range is 0.05 eV wide. Within that stretch it comes nearest at 4.62 eV, where ε is −2.2 + 11i across c and 2.0 + 10i along c."]}, "run_times": {"this_property": ["r²SCAN single point with independent-particle optics (9 atoms, 396 k-points, 130 bands, k·p interpolation between the k-points): 67 s on 4 vCPUs (AMD EPYC)."]}}